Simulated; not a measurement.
{"formula": "Ta2RhB2", "space_group": "P4/mbm", "property": "relaxed structure and formation energy", "method": {"name": "r²SCAN", "program": "dft", "known_error": "On alloys and other crystals with few anions or none in our tests, it missed measured formation enthalpies by 0.05 eV per atom and volumes by 1.5% on average. Its competing phases and elements may have used any of our builds. Put on one zero, their energies agreed within 0.13 meV per atom in nine of ten, but about one magnetic run in fifty ended in another state."}, "notes": ["A learned potential took the relaxation's first steps, and DFT finished it. No distortion of lower symmetry was looked for, except any that an order of spins or orbitals brings, so the crystal may be unstable against one.", "The values with spin–orbit coupling rest on a further run, with no atom moved. All the others leave it out.", "The hull is built from a list of measured and predicted phases of these elements, in the same method. Most of those were relaxed by a learned potential and then loosely by DFT, which in a few left the potential's cell as it was.", "In our tests the cohesive energies of 22 transition metals missed by 0.4 eV per atom on average, and a compound carries its elements' errors in proportion.", "The states at the Fermi level are averaged over about 0.1 eV.", "The formation energy is relative to bcc Ta, fcc Rh and α-rhombohedral B.", "Our list of phases has no other structure of this formula, so none was compared."], "values": {"formation_energy_eV_per_atom": -0.717, "energy_above_hull_meV_per_atom": 79, "cohesive_energy_eV_per_atom": 7.46, "band_gap_eV": 0.0, "states_at_fermi_level_per_eV_per_atom": 0.49, "unenhanced_sommerfeld_coefficient_mJ_per_K2_per_mol_of_atoms": 1.17, "density_g_per_cm3": 13.68, "volume_Å3_per_atom": 11.81, "magnetic_order": "none", "formation_energy_with_spin_orbit_eV_per_atom": -0.717, "band_gap_with_spin_orbit_eV": 0.0, "states_at_fermi_level_with_spin_orbit_per_eV_per_atom": 0.51, "dimensions_of_bonding": 3, "is_polar": false, "nearest_neighbours_Å": {"B–B": 1.88, "Rh–B": 2.32, "Ta–B": 2.46}, "neighbours": {"Ta": "6 B (4 at 2.46 and 2 at 2.47 Å), 4 Rh at 2.77 Å and 5 Ta (1 at 2.84 and 4 at 3.02 Å)", "Rh": "4 B at 2.32 Å and 8 Ta at 2.77 Å", "B": "1 B at 1.88 Å, 2 Rh at 2.32 Å and 6 Ta (4 at 2.46 and 2 at 2.47 Å)"}, "shortest_distances_of_other_pairs_Å": {"Rh–Rh": 3.55}, "lowest_mixture_of_other_formulas": [{"formula": "Ta5B6", "space_group": "Cmmm", "share_of_atoms": 0.733, "formation_energy_eV_per_atom": -0.849, "structure_is_from": "the Materials Project"}, {"formula": "TaRh3", "space_group": "Pm-3m", "share_of_atoms": 0.267, "formation_energy_eV_per_atom": -0.649, "structure_is_from": "the Materials Project"}], "energy_above_that_mixture_meV_per_atom": 79}, "structure": {"cell": {"a": 5.77, "c": 3.546}, "sites": [["Ta", "4g", 0.1741, 0.6741, 0], ["Rh", "2b", 0, 0, 0.5], ["B", "4h", 0.3849, 0.8849, 0.5]], "relaxed_in": "r²SCAN", "before_relaxation": {"source": "a calculated one from the Alexandria database", "space_group": "P4/mbm", "cell": {"a": 5.809, "c": 3.558}, "sites": [["Ta", "4g", 0.1744, 0.6744, 0], ["Rh", "2b", 0, 0, 0.5], ["B", "4h", 0.3856, 0.8856, 0.5]]}}, "notes_on_the_results": {"notes": ["No lower state came from starting with parallel or opposed spins."]}, "run_times": {"relaxation_and_ground_state": ["The learned potential PET-MAD, first guess at the structure, which DFT may not use (10 atoms): 11 s on 4 vCPUs (AMD EPYC).", "r²SCAN single point, 11 runs: from 10 s (10 atoms, 288 k-points, light settings) to 50 s (20 atoms, 150 k-points, spin-polarised, light settings) on 4 vCPUs (Intel Xeon), summing to 3.5 min.", "r²SCAN single point, 2 runs (20 atoms, spin-polarised, light settings): 8 s (144 k-points) and 14 s (126 k-points) on 16 vCPUs.", "r²SCAN relaxation (10 atoms, 350 k-points, 6 steps): 27 s on 4 vCPUs (Intel Xeon).", "r²SCAN single point with band energies (10 atoms, 350 k-points, bands at 188 k-points): 8 s on 16 vCPUs (Intel Xeon).", "r²SCAN single point with density of states (10 atoms, 200 k-points, 1,600-point k-mesh for the density of states): 19 s on 4 vCPUs (Intel Xeon).", "r²SCAN+SOC single point with density of states (10 atoms, 200 k-points, 1,600-point k-mesh for the density of states): 27 s on 16 vCPUs (Intel Xeon).", "Together these used 33 vCPU-minutes."]}}